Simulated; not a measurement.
{"step": "AlH3(N(CH3)3)* → AlH3* + N(CH3)3*", "covered_by": "Br*, 6 in the cell, or 5.3 a nm²", "face": "Mo(110)", "about": "Part of a network of reactions for the thermal atomic layer deposition of Mo on itself. The slab was cut from the crystal at rev-vdW-DF2's lattice (a = 3.149 Å), and is 6.7 Å thick, with its lowest 50% of atoms held. In rev-vdW-DF2's tests of this slab with Cl, CO and an adatom, a finer k-mesh than the energies' moved an energy of adsorption by up to 0.03 eV (1.5%), a wider cell (where the site was the same) by 0.02 eV (0.8%), and more held layers by 0.02 eV (0.9%), where the percentages are of those energies' mean size. ", "method": "Plane-wave PAW DFT in our DFT code. rev-vdW-DF2 made the structures and vibrations, from starts that learned potentials proposed, and r²SCAN+rVV10, optB88-vdW and RPBE are single points on those structures. optB88-vdW is close kin to rev-vdW-DF2, so their agreement shows little. RPBE has no dispersion, so it binds large fragments too weakly, to the slab and to each other. A star marks what is adsorbed. Energies are electronic, with no zero-point energy unless they say so. PET-MAD ran with D3 dispersion. The slab is Mo64, with its lowest 32 atoms held, in a cell of 1.12 nm² by 27.5 Å, with a dipole correction. Its k-mesh is 2×2 shifted for structures and 3×3 for energies, which are extrapolated from a Gaussian smearing of 0.2 eV. Each energy had a search for lower electronic states. rev-vdW-DF2's also tested for a magnet, and the other methods have spin only where it found one. In a bond or a structure the slab's atoms are marked (s) and the layer's (l), and z is from the slab's highest atom under the layer alone. Atoms count as bonded within 1.22 times the sum of their covalent radii plus 0.1 Å, and hollows of different stacking aren't told apart. Wavenumbers are with the slab held still, so by the reduced mass the stretch of a bond to one of its atoms is too low, by up to about half where that atom is much the lighter. The layer is held still too, so the stretch of a heavy atom's bond to one of its light atoms can be several times too low. The layer's copies are spectators, and whatever the equation names is added to them. Every structure has that same count, which stay whole on the slab but are arranged anew, and its energy is taken against the layer alone, as its own search arranged it, which needn't be the lowest way. What is added can squeeze the spectators into the rest of a small cell, which can cost more than on a wide face at this coverage. Only a metal atom that is added, bare or in a complex, may bond to spectators, and not if one of its ligands is their like. Any other bond to one counts as another species, and so as another step. Whether such a layer would form, or last at a process's temperature, isn't tested here. Each reactant and product is at its lowest found, in a cell of its own with the whole layer. But AlH3(N(CH3)3)* was sought by landing the free molecule, so a lower form may lie behind a barrier. A path may pass through such a form, and the values still count from the given one.", "the_layer_alone_in_rev-vdW-DF2": {"copies_by_their_bonds": {"Br to 3 Mo": 6}}, "search": "The learned potential PET-MAD began 36 scans and 80 guesses with the bonds half made, tried tops in 64 further arrangements of the spectators, and refined the lowest. A further search put DFT's top on the clean face among the spectators. DFT tried only the lowest few paths, and a lower one may exist. Moves between sites, of the spectators too, are taken to be faster than the step.", "known_errors": ["Against 15 barriers of small molecules on Ru, Rh, Ir and NiAl, derived from measurements (three are those of functionals that match molecular beams, one of them RPBE), the mean absolute error was 0.41 eV (46% of the mean size) in rev-vdW-DF2, 0.50 (55%) in r²SCAN+rVV10, 0.35 (39%) in optB88-vdW and 0.16 (18%) in RPBE. On average rev-vdW-DF2 put the 7 from the gas 0.56 eV (77%) too low, the 5 splittings on the surface 0.29 eV (31%) too low and the 3 recombinations 0.28 eV (22%) too high. In rev-vdW-DF2, 29 differences between them of over 0.2 eV (0.87 on average) were 58% off, and 86% had the right sign. So rev-vdW-DF2 missed our pass mark (0.2 eV and 25%, with differences under 50% off and 85% right in sign). RPBE met it. Trends between faces are barely tested. No measured case had a halogen, a precursor or a large ligand, or was on Mo or a silicide.", "In all 26 whole reactions that were checked against tabulated enthalpies (of metal halides, carbonyls and RuO₄), all four methods put the way from the gaseous precursor to the film too far uphill, by a mean 1.6 to 1.9 eV a molecule (47% to 57% of the mean size). Their spread doesn't show this error, and how it's shared among the steps is unknown.", "That check is of clean faces. Among spectators only two values were checked, water's binding among O on Ru and CO's barrier to burning among O on Rh (with 0.44 of a layer, against the measured 0.5), and the mean absolute error was 0.18 eV (20% of the mean size) in rev-vdW-DF2, 0.33 (37%) in r²SCAN+rVV10, 0.18 (21%) in optB88-vdW and 0.27 (30%) in RPBE. These are too few for a pass.", "A lower arrangement may exist. A fragment that is no step's reactant has seldom had such a start.", "Of 161 random states and tops on covered faces, a search twice as long from another seed found one lower by over 0.1 eV for 29 (18%), by 1.12 eV at most, and only a higher one for 25. It found one for 1 of the 2 that had none.", "In 14 random cases with no spin in the narrower cells, VASP's r²SCAN+rVV10 gave the saddles' heights over their two ends within 0.008 eV of this program's on average (1.0% of their mean size), and 0.04 eV at worst."], "outcome": "On the lowest proposed path DFT couldn't converge this step's saddle, so the barrier is only an estimate, which may be too high or too low. The top is no stationary point: DFT relaxed it with its reacting coordinates held where PET-MAD's path was highest, and with springs on any other bond within the adsorbate that was about to part. Its distances from the slab were held too, as a first relaxation slid away from that point or was otherwise unsound. ", "top_above_the_reactants_eV": {"clean": {"rev-vdW-DF2": 1.39, "r²SCAN+rVV10": 1.5, "optB88-vdW": 1.38, "RPBE": 1.48}}, "top_above_the_free_molecule_eV": {"clean": {"rev-vdW-DF2": -2.15, "r²SCAN+rVV10": -2.45, "optB88-vdW": -2.04, "RPBE": -1.11}}, "entrance": "PET-MAD pressed the molecule through the layer onto the slab and lifted it off in several ways, and DFT relaxed only the highest point of the lowest one or two, with the height of its centre held and springs that keep its bonds from stretching far, which can raise it. A point whose layer then moved by over 0.8 Å is passed over, so the easiest way in may be lower. It lay 3.9 Å from the slab, and at -0.37 eV against the free molecule in rev-vdW-DF2. So no clear barrier over the gas was seen, but the potential may hide one further in.", "in_rev-vdW-DF2": {"apart": {"AlH3(N(CH3)3)*": "Al to 3 Mo; H to 1 Mo (×3)"}, "at_the_top": {"bonds_to_the_slab_Å": {"Al1–Mo(s)": [2.56, 2.56, 2.6], "H15–Mo(s)": [1.96], "H16–Mo(s)": [1.93], "H17–Mo(s)": [1.96]}, "own_bonds_Å": {"C2–N6": 1.45, "N6–C7": 1.46, "N6–C11": 1.46, "Al1–H15": 1.71, "Al1–H16": 1.74, "Al1–H17": 1.71}, "bader_charge_e": -0.11, "bader_charges_e": {"Al1": 1.78, "C2": 0.34, "N6": -0.95, "C7": 0.34, "C11": 0.34}, "work_function_eV": {"the_layer_alone": 4.43, "with_it": 4.02}, "wavenumbers_cm-1": "18 30 37 47 55 69 185 245 260 274 281 295 357 366 417 420 425 571 822 887 893 1011 1030 1031 1036 1084 1084 1166 1258 1260 1293 1390 1391 1395 1426 1427 1428 1429 1433 1446 1455 1457 2802 2805 2819 2962 2962 2965 3006 3009 3009", "to_the_nearest_spectators_Å": ["H3–Br(l) 3.23", "H15–Br(l) 3.36", "H17–Br(l) 3.37"], "structure_Å": "Al1 0.00 0.00 1.83; C2 4.73 -4.07 5.24; H3 5.51 -3.47 4.75; H4 5.10 -4.38 6.25; H5 4.57 -4.98 4.64; N6 3.49 -3.31 5.32; C7 2.42 -4.11 5.90; H8 2.26 -5.01 5.30; H9 1.49 -3.53 5.91; H10 2.65 -4.41 6.95; C11 3.69 -2.07 6.05; H12 4.46 -1.46 5.56; H13 4.01 -2.25 7.11; H14 2.75 -1.49 6.07; H15 1.44 0.92 1.89; H16 -1.42 1.00 1.84; H17 -0.39 -1.66 1.89; Mo(s) 1.42 0.97 -0.07; Mo(s) -1.45 1.02 -0.08; Mo(s) -0.45 -1.66 -0.07; Br(l) 6.80 -4.80 2.11; Br(l) 4.50 2.30 2.07; Br(l) -0.67 -5.01 2.07"}}, "doubts": ["Some of these results are doubtful; see the notes after them."], "notes_on_the_results": {"doubts": ["On PET-MAD 7 of 56 starts of AlH3(N(CH3)3)* broke up, so it may split where it reaches the slab, as most of those starts put it in a ready hole in the layer. Its state is only the lowest that stayed whole.", "In rev-vdW-DF2 1 of 3 starts of AlH3(N(CH3)3)* on the clean face didn't stay as they were. The lowest of those became AlH2(N(CH3)3)* + H*, 0.11 eV above the given state, which may be short-lived.", "On PET-MAD 71 of 112 starts of AlH3(N(CH3)3)* on the clean face broke up, so it may split as it lands. Its state is only the lowest that stayed whole."]}, "run_times": ["a search for a fragment's layers with the learned potential PET-MAD (78 atoms): 1,186 s on 16 vCPUs (AMD EPYC).", "anneals by molecular dynamics, and relaxations with a learned potential, and not DFT (70 atoms): 137 s on one shared H100.", "relaxations with a learned potential, and not DFT (70 atoms): 1 s on one shared H100.", "rev-vdW-DF2 relaxation of a slab in our DFT code, 5 runs (70 atoms): 35 to 77 s each on 16 vCPUs (AMD EPYC).", "rev-vdW-DF2 single point on a slab in our DFT code, with a search for lower electronic states, 4 runs (70 to 87 atoms): 36 to 591 s each on 16 vCPUs (AMD EPYC, Intel Xeon).", "a search for a fragment's poses with the learned potential PET-MAD (81 atoms): 736 s on 16 vCPUs (Intel Xeon).", "a search for a step's saddles with the learned potential PET-MAD, 3 runs (81 to 87 atoms): 1,180 to 1,606 s each on 16 vCPUs (AMD EPYC, Intel Xeon).", "a search for a fragment's poses among spectators with the learned potential PET-MAD (87 atoms): 525 s on 16 vCPUs (Intel Xeon).", "rev-vdW-DF2 search for a saddle and its ends in our DFT code, with the learned potential PET-MAD choosing the steps (87 atoms): 2,086 s on 16 vCPUs (AMD EPYC).", "r²SCAN+rVV10 single point on a slab in our DFT code, with a search for lower electronic states, 2 runs (70 to 87 atoms): 261 to 422 s each on 16 vCPUs (Intel Xeon).", "optB88-vdW single point on a slab in our DFT code, with a search for lower electronic states, 2 runs (70 to 87 atoms): 40 to 111 s each on 16 vCPUs (AMD EPYC, Intel Xeon).", "RPBE single point on a slab in our DFT code, with a search for lower electronic states, 2 runs (70 to 87 atoms): 38 to 81 s each on 16 vCPUs (AMD EPYC).", "rev-vdW-DF2 relaxation of a held top in our DFT code, with the learned potential PET-MAD choosing the steps (87 atoms): 92 s on 16 vCPUs (AMD EPYC).", "rev-vdW-DF2 force constants of an adsorbate by finite differences in our DFT code, 3 runs (87 atoms): 684 to 1,047 s each on 16 vCPUs (AMD EPYC, Intel Xeon)."]}